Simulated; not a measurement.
{"formula": "Tl2GdP2S7", "space_group": "C2/m", "property": "electric field gradients and quadrupole couplings", "method": {"name": "r²SCAN+rVV10", "program": "dft", "known_error": "In our tests on 74 crystals, none a known magnet or with a U, 83 quadrupole couplings lay typically 10% from the measured ones, but small ones can be far off, and in four salts with nearly degenerate d orbitals Fe's Mössbauer splittings were mostly 1.6 to 3 times too large."}, "notes": ["The gradients are for atoms at rest. Vzz is the tensor's principal value of largest size. A coupling is the size of eQVzz/h, for the isotope's tabulated quadrupole moment Q (Stone, IAEA, INDC(NDS)-0833, 2021). A site's number counts its element's sites in the structure's order.", "Spin–orbit coupling is left out, which can move the gradients at and beside Tl and Gd. In our tests it moved some heavy elements' by next to nothing, and Bi's in Bi₂Se₃ by over half.", "The gradient at Gd is less sure than the known error says: in our tests on three metals, Gd's was 0.4 to 1.6 times the measured one.", "We haven't compared a gradient at Tl1 and Tl2 with measurement, so the known error doesn't cover it.", "The gradients are those of the magnetic state, whose order, uneven filling of the orbitals or slight distortion can give a site a gradient or an asymmetry that the structure's symmetry forbids. Where it makes a site's atoms differ, the largest is given. An NQR line leaves out the hyperfine field of that order, which would split it.", "The remaining notes are on the crystal's structure and ground state.", "The gap in r²SCAN+rVV10 is typically 20 to 30% too narrow, by our tests.", "r²SCAN+rVV10 can choose the wrong magnetic order, or give one to a crystal that really has none."], "caution": "Some of these results are doubtful; see the notes after them.", "values": {"sites": {"Tl1": {"Vzz_1e21_V_per_m2": 9.71, "asymmetry": 0.73}, "Tl2": {"Vzz_1e21_V_per_m2": -9.24, "asymmetry": 0.0}, "Gd": {"Vzz_1e21_V_per_m2": -14.3, "asymmetry": 0.38, "isotope": "155Gd", "quadrupole_coupling_size_MHz": 440, "highest_NQR_line_MHz": 225}, "P1": {"Vzz_1e21_V_per_m2": 1.0, "asymmetry": 0.0}, "P2": {"Vzz_1e21_V_per_m2": -1.1, "asymmetry": 0.92}, "S1": {"Vzz_1e21_V_per_m2": 17.0, "asymmetry": 0.01, "Vzz_axis": "towards a neighbouring P", "isotope": "33S", "quadrupole_coupling_size_MHz": 28.5, "highest_NQR_line_MHz": 14.2}, "S2": {"Vzz_1e21_V_per_m2": 17.3, "asymmetry": 0.14, "Vzz_axis": "towards a neighbouring P", "isotope": "33S", "quadrupole_coupling_size_MHz": 29.1, "highest_NQR_line_MHz": 14.6}, "S3": {"Vzz_1e21_V_per_m2": 16.2, "asymmetry": 0.26, "Vzz_axis": "towards a neighbouring P", "isotope": "33S", "quadrupole_coupling_size_MHz": 27.2, "highest_NQR_line_MHz": 13.8}, "S4": {"Vzz_1e21_V_per_m2": 16.7, "asymmetry": 0.08, "Vzz_axis": "towards a neighbouring P", "isotope": "33S", "quadrupole_coupling_size_MHz": 28.0, "highest_NQR_line_MHz": 14.0}, "S5": {"Vzz_1e21_V_per_m2": 16.9, "asymmetry": 0.03, "Vzz_axis": "towards a neighbouring P", "isotope": "33S", "quadrupole_coupling_size_MHz": 28.3, "highest_NQR_line_MHz": 14.1}}}, "structure": {"cell": {"a": 20.607, "b": 6.615, "c": 9.231, "beta": 108.71}, "sites": [["Tl", "4i", 0.0122, 0, 0.2586], ["Tl", "4i", 0.3189, 0, 0.6865], ["Gd", "4i", 0.3413, 0, 0.1615], ["P", "4i", 0.1652, 0, 0.0551], ["P", "4i", 0.4504, 0, 0.5216], ["S", "4i", 0.2199, 0, 0.9042], ["S", "4i", 0.2306, 0, 0.2737], ["S", "4i", 0.4757, 0, 0.7492], ["S", "8j", 0.1003, 0.25, 0.5843], ["S", "8j", 0.1028, 0.247, 0.0166]], "relaxed_in": "r²SCAN+rVV10", "starting_structure": "a guess, made by putting other elements into another crystal's structure, and relaxing or resizing it with learned potentials"}, "ground_state": {"method": "r²SCAN+rVV10", "program": "dft", "energy_above_hull_meV_per_atom": 0, "magnetic_order": "ferromagnetic", "kind_of_order_is_decided_in_this_method": false}, "notes_on_the_results": {"notes": ["By Löwdin's projections, S1's p orbital along the axis of Vzz holds 1.20 electrons, and the two across it 1.71 each on average; S2's p orbital along the axis of Vzz holds 1.19 electrons, and the two across it 1.69 each on average; S5's p orbital along the axis of Vzz holds 1.19 electrons, and the two across it 1.68 each on average. These counts move charge from anions to cations, so they compare only between sites with like neighbours, and to about 0.03 electron. In our tests such counts followed large changes of a gradient, but not always those of about 10%.", "Where the asymmetry is near 1, Vzz's sign and axis say little.", "The remaining notes are on the crystal's structure and ground state.", "The magnetic order is undecided, since the lowest states are too close to rank with confidence."]}, "run_times": {"this_property": ["r²SCAN+rVV10 single point with electric field gradients (24 atoms, 64 k-points, spin-polarised): 70 s on 16 vCPUs (Intel Xeon).", "r²SCAN+rVV10 single point (24 atoms, 64 k-points, spin-polarised): 40 s on 16 vCPUs (AMD EPYC).", "Together these used 29 vCPU-minutes."]}}